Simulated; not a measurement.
{"formula": "SrCr2(P2O7)2", "space_group": "P-1", "property": "surface energy and band edges", "of": {"face": "(0 1 0)", "termination": "half a plane of SrCr, with O at 0.70 Å beneath it as cut"}, "method": {"name": "r²SCAN+U (U = 1 eV on Cr) on a slab", "program": "dft"}, "notes": ["The cut leaves half of one plane on each side, and a face that ends in a whole plane can have very different values.", "The cut breaks 10.8 Sr–O (2.47 to 3.03 Å) and 8.1 Cr–O (1.94 to 2.03 Å) bonds per nm², for the two new faces together.", "With a U, the d or f electrons at a face may have several states, and no other was sought.", "The slab is bare and stoichiometric. A learned potential (PET-OMat) chose its cut and starting positions, from which r²SCAN+U relaxed it, with its middle held.", "The remaining notes are on the crystal's structure and ground state.", "In our tests on oxides, the gap in r²SCAN with a U missed measured ones by 0.5 eV on average, and was about as often too wide as too narrow.", "r²SCAN+U can choose the wrong magnetic order, or give one to a crystal that really has none."], "caution": "Some of these results are doubtful; see the notes after them.", "structure": {"cell": {"a": 4.777, "b": 7.084, "c": 7.736, "alpha": 90.43, "beta": 92.16, "gamma": 106.69}, "sites": [["Sr", "1a", 0, 0, 0], ["Cr", "1b", 0, 0, 0.5], ["Cr", "1e", 0.5, 0.5, 0], ["P", "2i", 0.0378, 0.6229, 0.7557], ["P", "2i", 0.3813, 0.7644, 0.304], ["O", "2i", 0.0967, 0.8152, 0.6619], ["O", "2i", 0.1139, 0.3539, 0.0768], ["O", "2i", 0.1775, 0.8968, 0.2985], ["O", "2i", 0.1887, 0.5477, 0.3549], ["O", "2i", 0.316, 0.5672, 0.7897], ["O", "2i", 0.3795, 0.1856, 0.5587], ["O", "2i", 0.4859, 0.7541, 0.1182]], "relaxed_in": "r²SCAN+U (U = 1 eV on Cr)", "starting_structure": "a guess, made by putting other elements into another crystal's structure, and relaxing or resizing it with learned potentials", "slab": {"atoms": 126, "thickness_A": 20.4, "surface_cell": {"a": 7.74, "b": 9.55, "gamma": 92.2}}}, "values": {"surface_energy_J_per_m2": null, "ionisation_energy_eV": null, "electron_affinity_eV": null}, "ground_state": {"method": "r²SCAN+U", "program": "dft", "energy_above_hull_meV_per_atom": 0, "magnetic_order": "ferromagnetic", "kind_of_order_is_decided_in_this_method": false}, "notes_on_the_results": {"notes": ["More than 3.5 Å below the face, neighbouring atoms move 0.5 Å against each other as the slab relaxes, so it may no longer be a piece of this crystal. So its figures are unreliable, and none is given as a value.", "The remaining notes are on the crystal's structure and ground state.", "The magnetic order is undecided, since the lowest states are too close to rank with confidence.", "The gap depends on the order: in r²SCAN+U and on the same k-points, another state, with opposed spins and no net moment, has a gap that is 0.24 eV wider."], "on_the_method": {"known_error": "None applies, since it gives no value."}}, "run_times": {"this_property": ["The learned potential PET-OMat, first guess at the structure, which DFT may not use (21 atoms): 9 s on 4 vCPUs (Intel Xeon).", "The learned potential PET-OMat, screening and relaxations of candidate slabs, 4 runs: from 5.2 min (at most 96 atoms, 1 face) to 8.2 min (at most 96 atoms, 13 faces) on 16 vCPUs, summing to 25 min.", "r²SCAN+U relaxation in a fixed cell, 7 runs (6 k-points, spin-polarised, cell with vacuum): from 1.9 min (84 atoms, 8 steps) to 3.8 min (126 atoms, 8 steps) on 16 vCPUs (AMD EPYC), summing to 18 min.", "r²SCAN+U single point, 13 runs (spin-polarised): from 10 s (21 atoms, 54 k-points) to 2.3 min (126 atoms, 9 k-points, cell with vacuum) on 16 vCPUs (AMD EPYC), summing to 13 min.", "r²SCAN+U single point with band energies, 4 runs (spin-polarised): from 8 s (21 atoms, 30 k-points, bands at 1 k-point) to 4.4 min (126 atoms, 6 k-points, bands at 17 k-points, cell with vacuum) on 16 vCPUs (AMD EPYC), summing to 13 min.", "r²SCAN+U single point with band energies (21 atoms, 24 k-points, bands at 1 k-point, spin-polarised): 15 s on 4 vCPUs (AMD EPYC).", "HSE06 single point with band energies (21 atoms, 24 k-points, bands at 6 k-points, spin-polarised): 40 s on 16 vCPUs (AMD EPYC).", "HSE06 single point, 2 runs (84 atoms, spin-polarised, cell with vacuum): 3.0 min (2 k-points) and 4.0 min (4 k-points) on 16 vCPUs (AMD EPYC).", "Together these used 20 vCPU-hours.", "These runs were for 4 cuts of its faces together."]}}